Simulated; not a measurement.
{"formula": "SrMgAg2Ge", "space_group": "Imm2", "property": "electric field gradients and quadrupole couplings", "method": {"name": "r²SCAN", "program": "dft", "known_error": "In our tests on 74 crystals, 83 quadrupole couplings of various elements lay typically 10% from the measured ones, and within 25% four times in five, though small ones can be far off."}, "notes": ["The gradients are for atoms at rest. Vzz is the tensor's principal value of largest size. A coupling is the size of eQVzz/h, for the isotope's tabulated quadrupole moment Q (Stone, IAEA, INDC(NDS)-0833, 2021). A site's number counts its element's sites in the structure's order."], "caution": "Some of these results are doubtful; see the notes after them.", "structure": {"cell": {"a": 4.486, "b": 4.456, "c": 11.56}, "sites": [["Sr", "2a", 0, 0, 0], ["Mg", "2b", 0, 0.5, 0.2625], ["Ag", "2a", 0, 0, 0.6171], ["Ag", "2b", 0, 0.5, 0.7712], ["Ge", "2a", 0, 0, 0.3934]], "relaxed_in": "r²SCAN", "starting_structure": "a calculated one from the Alexandria database"}, "values": {"sites": {"Sr": {"Vzz_1e21_V_per_m2": 3.3, "asymmetry": 0.46, "isotope": "87Sr", "quadrupole_coupling_size_MHz": 24.3, "highest_NQR_line_MHz": 3.98}, "Mg": {"Vzz_1e21_V_per_m2": -0.74, "asymmetry": 0.54, "Vzz_axis": "along b", "isotope": "25Mg", "quadrupole_coupling_size_MHz": 3.58, "highest_NQR_line_MHz": 1.02}, "Ag1": {"Vzz_1e21_V_per_m2": -8.1, "asymmetry": 0.06}, "Ag2": {"Vzz_1e21_V_per_m2": -7.53, "asymmetry": 0.16}, "Ge": {"Vzz_1e21_V_per_m2": -9.09, "asymmetry": 0.89, "isotope": "73Ge", "quadrupole_coupling_size_MHz": 43.1, "highest_NQR_line_MHz": 6.69}}}, "ground_state": {"method": "r²SCAN", "program": "dft", "energy_above_hull_meV_per_atom": 78, "magnetic_order": "none"}, "notes_on_the_results": {"notes": ["At Sr, Ag1, Ag2 and Ge, a coarser mesh of k-points may change the gradient by up to a quarter, or by 0.04 × 10²¹ V/m² where it is small.", "Where the asymmetry is near 1, Vzz's sign and axis say little."]}, "run_times": {"this_property": ["r²SCAN single point with electric field gradients (5 atoms, 3,600 k-points): 12 s on 16 vCPUs (AMD EPYC).", "r²SCAN single point with electric field gradients (5 atoms, 1,600 k-points): 26 s on 4 vCPUs (AMD EPYC).", "Together these used 4.9 vCPU-minutes."]}}